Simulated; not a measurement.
{"formula": "Au2PbP2", "space_group": "Cmcm", "property": "optical response and colour of a metal", "method": {"name": "r²SCAN", "program": "dft", "known_error": "In our tests on 21 metals, its reflectance near 633 nm missed the measured one by 4 percentage points in the median, but by 19 to 28 in copper, TiN and AuAl₂, and in an earlier test by 38 in VN."}, "notes": ["The spectrum is that of independent particles, without local fields or spin–orbit coupling. The free electrons' damping isn't calculated, but taken as 0.1 eV. The transitions between bands are smeared by 0.1 eV, and their lifetimes, which would smooth peaks and dips, are left out.", "A reflectance is a flat surface's at normal incidence, and the colour is that of its mirror reflection in daylight. They and ε are means over polarisations. The film is free-standing and has that mean ε, and the sunlight is AM1.5G. The sphere is far smaller than the wavelength, and a value for a range is a mean over photon energy.", "r²SCAN puts the filled d bands of Au too high, so any transitions from them begin too low, in a true metal by some tenths of an eV.", "The lowest plasmon is taken as the first energy at which ε₁ rises through zero with an ε₂ under 2, or under 5 if that zero is sharp. The strongest peak of energy loss can lie far higher. Over 8 eV ε₁ often grazes zero, so the plasmon can be many eV wide, and another zero could have counted. Its energy hasn't been tested against measurement."], "values": {"unscreened_plasma_energy_of_free_electrons_eV": 5.05, "least_unscreened_plasma_energy_over_polarisations_eV": 4.81, "polarisation_of_plasmon_and_onset": "along a", "lowest_plasmon_eV": 12.52, "interband_onset_eV": null, "reflectance_percent": {"450 nm": 43, "550 nm": 47, "633 nm": 47, "650 nm": 47}, "permittivity_at_633_nm": {"ε1": -0.52, "ε2": 12}, "interband_ε2": {"0.5 eV": 42, "0.75 eV": 31, "1 eV": 27, "1.25 eV": 21, "1.5 eV": 14, "2 eV": 12, "3 eV": 11, "5 eV": 9.3}, "plasmonic_quality_−ε1/ε2_at_633_nm": 0.04, "colour_CIELAB": {"L*": 74, "a*": -2, "b*": 4, "C*": 5}, "sunlight_absorbed_by_an_opaque_piece_percent": 43, "daylight_through_a_10_nm_film_percent": 33, "width_of_hyperbolic_range_eV": 0.0, "absorption_of_a_small_sphere_in_water_um2_per_um3": {"400 to 700 nm": 19, "700 to 1350 nm": 7.6}, "mean_interband_ε2_from_800_to_2500_nm": 26}, "structure": {"cell": {"a": 3.281, "b": 11.45, "c": 11.264}, "sites": [["Au", "4a", 0, 0, 0], ["Au", "4c", 0, 0.2232, 0.25], ["Pb", "4c", 0, 0.4758, 0.25], ["P", "8f", 0, 0.2014, 0.0436]], "relaxed_in": "r²SCAN", "starting_structure": "a measured one from the Crystallography Open Database"}, "ground_state": {"method": "r²SCAN", "program": "dft", "energy_above_hull_meV_per_atom": 0, "magnetic_order": "none"}, "notes_on_the_results": {"notes": ["The free electrons' plasma energy is 5.05 eV (5.4 along a, 4.8 along b and 4.9 along c). The plasmon is given for light polarised along a, where the crystal conducts best. That polarisation's ε₁ first rises through zero at 2.50 eV, but with an ε₂ of 10 that is too damped to count as a plasmon. The lowest zero that is sharp, or has little loss, is the plasmon at 12.52 eV.", "For light polarised along a, the ε₂ of the transitions between bands is already over 1 at 0.3 eV, the lowest energy that is looked at, so no onset is given. A clear window, in which it stays under 1 just above the plasmon, is looked for only where the plasmon lies under 5 eV.", "At 633 nm, by axis, ε is −6.5 + 15i along a, 2.1 + 10i along b and 2.8 + 12i along c. Depending on the polarisation, it reflects 59% along a, 39% along b and 42% along c, a contrast of 20 points.", "The absorption of a small sphere of it in water has no strong, clear peak between 0.5 and 5 eV, but rises to 55 μm² per μm³ by 5 eV. The sphere's plasmon needs ε₁ near −3.5 and a small ε₂.", "From 1.71 eV to 4.00 eV, ε₁ is negative for one polarisation and positive for another, and that is the widest of several such stretches. But to count as hyperbolic it has to be larger in size than ε₂ in both, and no such range is 0.05 eV wide. Within that stretch it comes nearest at 2.08 eV, where ε is −6.2 + 12i along a, 5.6 + 12i along b and 4.4 + 13i along c."]}, "run_times": {"this_property": ["r²SCAN single point with independent-particle optics (10 atoms, 324 k-points, 61 empty bands): 26 min on 4 vCPUs (AMD EPYC)."]}}